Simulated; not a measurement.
{"formula": "C6H16Cl4MnN2", "space_group": "P2_1/m", "property": "electric field gradients and quadrupole couplings", "method": {"name": "r²SCAN+rVV10", "program": "dft", "known_error": "In our tests on 74 crystals, none a known magnet or with a U, 83 quadrupole couplings lay typically 10% from the measured ones, but small ones can be far off, and in four salts with nearly degenerate d orbitals Fe's Mössbauer splittings were mostly 1.6 to 3 times too large."}, "notes": ["The gradients are for atoms at rest. Vzz is the tensor's principal value of largest size. A coupling is the size of eQVzz/h, for the isotope's tabulated quadrupole moment Q (Stone, IAEA, INDC(NDS)-0833, 2021). A site's number counts its element's sites in the structure's order.", "The gradients are those of the magnetic state, whose order, uneven filling of the orbitals or slight distortion can give a site a gradient or an asymmetry that the structure's symmetry forbids. Where it makes a site's atoms differ, the largest is given. An NQR line leaves out the hyperfine field of that order, which would split it.", "Our tests had no ²H, and no ¹⁴N in a molecule. Where water or a CH₃, NH₃ or NH₄ group turns, a measured coupling is an average, and can be far smaller.", "The remaining notes are on the crystal's structure and ground state.", "Without a U, the gap in r²SCAN+rVV10 of a compound with moments on an open d shell can be several times too narrow.", "r²SCAN+rVV10 can choose the wrong magnetic order, or give one to a crystal that really has none."], "values": {"sites": {"N": {"Vzz_1e21_V_per_m2": -1.51, "asymmetry": 0.09, "isotope": "14N", "quadrupole_coupling_size_MHz": 0.748, "highest_NQR_line_MHz": 0.579}, "H1": {"Vzz_1e21_V_per_m2": 2.73, "asymmetry": 0.04, "isotope": "2H", "quadrupole_coupling_size_MHz": 0.189, "highest_NQR_line_MHz": 0.143}, "H2": {"Vzz_1e21_V_per_m2": 2.68, "asymmetry": 0.08, "isotope": "2H", "quadrupole_coupling_size_MHz": 0.185, "highest_NQR_line_MHz": 0.143}, "H3": {"Vzz_1e21_V_per_m2": 2.55, "asymmetry": 0.06, "isotope": "2H", "quadrupole_coupling_size_MHz": 0.176, "highest_NQR_line_MHz": 0.135}, "H4": {"Vzz_1e21_V_per_m2": 2.69, "asymmetry": 0.08, "isotope": "2H", "quadrupole_coupling_size_MHz": 0.186, "highest_NQR_line_MHz": 0.143}, "H5": {"Vzz_1e21_V_per_m2": 2.59, "asymmetry": 0.07, "isotope": "2H", "quadrupole_coupling_size_MHz": 0.179, "highest_NQR_line_MHz": 0.137}, "H6": {"Vzz_1e21_V_per_m2": 2.7, "asymmetry": 0.09, "isotope": "2H", "quadrupole_coupling_size_MHz": 0.186, "highest_NQR_line_MHz": 0.144}, "H7": {"Vzz_1e21_V_per_m2": 2.49, "asymmetry": 0.07, "isotope": "2H", "quadrupole_coupling_size_MHz": 0.172, "highest_NQR_line_MHz": 0.132}, "H8": {"Vzz_1e21_V_per_m2": 2.67, "asymmetry": 0.08, "isotope": "2H", "quadrupole_coupling_size_MHz": 0.185, "highest_NQR_line_MHz": 0.142}, "Mn": {"Vzz_1e21_V_per_m2": -2.39, "asymmetry": 0.75, "isotope": "55Mn", "quadrupole_coupling_size_MHz": 19.1, "highest_NQR_line_MHz": 5.25}, "C1": {"Vzz_1e21_V_per_m2": 3.89, "asymmetry": 0.37}, "C2": {"Vzz_1e21_V_per_m2": 4.47, "asymmetry": 0.04}, "C3": {"Vzz_1e21_V_per_m2": 3.85, "asymmetry": 0.37}, "Cl1": {"Vzz_1e21_V_per_m2": 5.45, "asymmetry": 0.02, "Vzz_axis": "towards a neighbouring Mn", "isotope": "35Cl", "quadrupole_coupling_size_MHz": 10.8, "highest_NQR_line_MHz": 5.39}, "Cl2": {"Vzz_1e21_V_per_m2": 4.83, "asymmetry": 0.47, "Vzz_axis": "towards a neighbouring Mn", "isotope": "35Cl", "quadrupole_coupling_size_MHz": 9.54, "highest_NQR_line_MHz": 4.94}, "Cl3": {"Vzz_1e21_V_per_m2": 6.39, "asymmetry": 0.22, "Vzz_axis": "towards a neighbouring Mn", "isotope": "35Cl", "quadrupole_coupling_size_MHz": 12.6, "highest_NQR_line_MHz": 6.36}}}, "structure": {"cell": {"a": 5.931, "b": 14.277, "c": 6.855, "beta": 90.11}, "sites": [["N", "4f", 0.0422, 0.081, 0.3762], ["H", "4f", 0.0317, 0.6339, 0.5425], ["H", "4f", 0.0017, 0.1596, 0.1183], ["H", "4f", 0.0487, 0.042, 0.7697], ["H", "4f", 0.2134, 0.07, 0.1093], ["H", "4f", 0.2657, 0.544, 0.7572], ["H", "4f", 0.2678, 0.1742, 0.2421], ["H", "4f", 0.3061, 0.5141, 0.3977], ["H", "4f", 0.3435, 0.0912, 0.5358], ["Mn", "2e", 0.5379, 0.25, 0.7397], ["C", "4f", 0.1319, 0.5092, 0.6754], ["C", "4f", 0.1376, 0.1251, 0.1972], ["C", "4f", 0.2249, 0.0364, 0.4946], ["Cl", "2e", 0.1369, 0.25, 0.7055], ["Cl", "2e", 0.6577, 0.25, 0.4077], ["Cl", "4f", 0.3796, 0.6095, 0.105]], "relaxed_in": "r²SCAN+rVV10", "starting_structure": "a measured one from the Crystallography Open Database"}, "ground_state": {"method": "r²SCAN+rVV10", "program": "dft", "energy_above_hull_meV_per_atom": 104, "magnetic_order": "antiferromagnetic"}, "notes_on_the_results": {"notes": ["By Löwdin's projections, Cl1's p orbital along the axis of Vzz holds 1.84 electrons, and the two across it 1.93 each on average; Cl2's p orbital along the axis of Vzz holds 1.84 electrons, and the two across it 1.92 each on average; Cl3's p orbital along the axis of Vzz holds 1.82 electrons, and the two across it 1.93 each on average. These counts move charge from anions to cations, so they compare only between sites with like neighbours, and to about 0.03 electron. In our tests an imbalance of under 0.2 electron followed the gradient poorly.", "The remaining notes are on the crystal's structure and ground state.", "Its volume ends 6% smaller than in the measured structure from which it began. The calculation leaves out thermal and zero-point expansion."]}, "run_times": {"this_property": ["r²SCAN+rVV10 single point with electric field gradients (116 atoms, 32 k-points, spin-polarised): 95 s on 16 vCPUs (AMD EPYC).", "r²SCAN+rVV10 single point (116 atoms, 32 k-points, spin-polarised): 99 s on 16 vCPUs (AMD EPYC).", "Together these used 52 vCPU-minutes."]}}